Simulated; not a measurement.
{"material": "P2₁/m MoTe₂(001) on I4₁md NbP(101)", "family": "joints between two conductors", "design": {"substrate": "NbP", "film": "MoTe2 P2_1/m", "fit": 1}, "method": "One abrupt interface between two stoichiometric slabs in vacuum, at 0 K, with the film strained to the substrate. Indices are on the axes of each space group's standard setting. Each crystal was relaxed beforehand in r²SCAN+rVV10 in VASP. The learned potential PET-MAD ranked its faces and endings, and with D3 chose the arrangement, and but for magnetic metals and some other magnets set the film's thinning and inner displacements and each slab's far face, which DFT holds as they are. r²SCAN+rVV10 in our DFT code (PAW, 480 eV, dipole correction) relaxed up to 6 Å on each side of the interface, and the same atoms of each slab alone, for up to three pairs of endings. The values are those of the pair with the highest work of separation less the cost of its two cuts, which is the potential's less what the bare slabs gain in DFT.", "check_against_measurements": {"summary": "The works were compared with published values for 30 pairs. The 6 pairs of solid elements, whose values rest on estimated surface energies, were 0.27 J/m² off (root mean square), but the 24 of a metal on a carbide, nitride or boride, mostly measured as liquid drops and then raised by 28% (the median by which the solid metals' calculated surface energies exceed their liquids' measured surface tensions), were 1.3 J/m² too high on average, and their differences hardly beat predicting none (1.15 against 1.26 J/m²). The work functions of 41 faces, nearly all of elements, were 0.31 eV off, and 0.11 eV too low on average. Works between other compounds, and the distance, are unchecked. About a fifth of the library was added after this comparison: most of its magnets, ordered alloys and semimetals, every crystal of over 24 atoms, and those with Pr, Nd or a noble gas.", "properties": {"work of separation": {"bar": "missed, with an error in a change of 1.18 J/m², against a bar of 0.45 and 1.44 for predicting no change", "least_change_taken_as_resolved": "1.45 J/m²"}, "contact potential": {"bar": "missed, with an error in a change of 0.41 eV, against a bar of 0.30 and 0.82 for predicting no change", "least_change_taken_as_resolved": "0.45 eV"}}}, "warnings": ["Nothing tests how far the two crystals would react in time, or whether this interface could be grown. Other faces, endings or oxygen contents can give very different values."], "caution": "Some of these results are doubtful; see the notes after them.", "substrate": {"formula": "NbP", "space_group": "I4_1md", "lattice_lengths_A": [3.334, 3.334, 11.399], "face": "(101)", "cells_in_the_ending": 1, "outer_planes_before_relaxing": "P, Nb at 0.5 Å, Nb at 1.3 Å, P at 2.4 Å", "on_the_relaxed_bare_face": "each element's outermost atom lies at a depth of 0.0 Å for P and 0.5 Å for Nb", "bare_work_function_eV": 4.51}, "film": {"formula": "MoTe2", "space_group": "P2_1/m", "lattice_lengths_A": [6.331, 3.497, 14.167], "face": "(001)", "cells_in_the_ending": 1, "outer_planes_before_relaxing": "Te, Te at 0.6 Å, Mo₂ at 2.1 Å", "on_the_relaxed_bare_face": "each element's outermost atom lies at a depth of 0.0 Å for Te and 1.9 Å for Mo", "note": "The lattice lengths are the unstrained crystal's, and the bare levels the strained film's.", "bare_work_function_eV": 4.74}, "fit": "7 cells of MoTe₂(001) on 8 of NbP(101), with [1-30] along [1-1-1], in 158.4 Å² and 212 atoms; the film is strained by +1.6% and +0.7% in the plane and −1.4% along its normal", "values": {"work_of_separation_J_per_m2": 0.73, "shortest_distance_across_A": 2.75, "contact_potential_eV": 0.24}, "standard_errors": {"contact_potential_eV": 0.02}, "definitions": {"work_of_separation_J_per_m2": "The energy to part the interface into two relaxed slabs, with the film still strained.", "shortest_distance_across_A": "The shortest distance between an atom of the substrate and one of the film.", "contact_potential_eV": "The film's work function less the substrate's, on the bare faces that join.", "standard_errors": "Rough allowances for tied endings, a field in a slab, charge in r²SCAN's bands or a semimetal's gap on the k-mesh. They aren't statistical, and leave out the method's own error."}, "search": ["the learned potential PET-MAD, with D3's dispersion, relaxed 64 placings of 4 pairs of endings, and has a work of separation of 1.01 J/m² for this one", "NbP ends, before relaxing and in one cell of its face, in P, Nb at 0.5 Å, Nb at 1.3 Å, P at 2.4 Å", "MoTe₂ ends, before relaxing and in one cell of its face, in Te, Te at 0.6 Å, Mo₂ at 2.1 Å"], "other_endings": ["in the same DFT with MoTe₂ ending in another arrangement of the same planes, which ranks 0.00 J/m² behind: contact potential +0.20 eV and work of separation 0.74 J/m², with a bare work function of 4.70 eV for MoTe₂ and Te–Nb nearest across (its joined cell's furthest atom, of Te, moved 0.45 Å)", "in the same DFT with NbP ending in P, P at 0.8 Å, Nb at 1.3 Å, Nb at 2.1 Å and MoTe₂ ending in another arrangement of the same planes, which ranks 0.43 J/m² behind: contact potential −0.79 eV and work of separation 0.48 J/m², with a bare work function of 5.50 eV for NbP, a bare work function of 4.70 eV for MoTe₂ and Te–P nearest across (its joined cell's furthest atom, of Te, moved 0.34 Å)", "another pair of endings ties with the first, in this ranking or in the potential's alone, so its values could have come first"], "bonding": "shortest distance across 2.75 Å (Te–Nb, the film's atom first); contacts within 1.17 times their covalent radii and 0.7 Å of both atoms' shortest: Te–Nb 6.3 per nm² at 2.75–3.50 Å, Te–P 1.3 per nm² at 2.77–2.82 Å", "structure": {"cell_A": [[3.334, 11.876, 0.0], [-13.337, 0.0, 0.0], [0.0, 0.0, 38.4]], "symbols": "P Nb Nb P P Nb Nb P P Nb Nb P P Nb Nb P P Nb Nb P P Nb Nb P P Nb Nb P P Nb Nb P P Nb Nb P P Nb Nb P P Nb Nb P P Nb Nb P P Nb Nb P P Nb Nb P P Nb Nb P P Nb Nb P P Nb Nb P P Nb Nb P P Nb Nb P P Nb Nb P P Nb Nb P P Nb Nb P P Nb Nb P P Nb Nb P P Nb Nb P P Nb Nb P P Nb Nb P P Nb Nb P P Nb Nb P P Nb Nb P P Nb Nb P P Nb Nb P Te Te Mo Mo Te Te Te Te Mo Mo Te Te Te Te Mo Mo Te Te Te Te Mo Mo Te Te Te Te Mo Mo Te Te Te Te Mo Mo Te Te Te Te Mo Mo Te Te Te Te Mo Mo Te Te Te Te Mo Mo Te Te Te Te Mo Mo Te Te Te Te Mo Mo Te Te Te Te Mo Mo Te Te Te Te Mo Mo Te Te Te Te Mo Mo Te Te", "substrate_atoms": 128, "positions_from_the_learned_potential_A": [[-8.35, 1.77, 6.76], [-10.0, 5.63, 7.96], [-10.0, 2.3, 8.61], [-8.33, 4.17, 9.11], [-8.34, 0.98, 9.99], [-10.0, 4.6, 11.02], [-10.0, 1.41, 11.84], [-8.34, 3.23, 12.36], [-8.34, 0.03, 13.16], [-10.0, 3.67, 14.23], [-10.0, 0.46, 15.03], [-8.33, 2.3, 15.56], [-10.02, 5.03, 16.39], [-10.02, 2.73, 17.37], [-8.29, 5.5, 18.13], [-8.36, 1.27, 18.5], [-5.01, 1.77, 6.76], [-6.67, 5.63, 7.96], [-6.67, 2.3, 8.61], [-5.0, 4.17, 9.11], [-5.0, 0.98, 9.99], [-6.67, 4.6, 11.02], [-6.67, 1.41, 11.84], [-5.0, 3.23, 12.36], [-5.0, 0.03, 13.16], [-6.66, 3.66, 14.23], [-6.67, 0.46, 15.03], [-5.01, 2.28, 15.54], [-6.63, 5.01, 16.37], [-6.63, 2.71, 17.43], [-5.0, 5.48, 18.21], [-4.93, 1.32, 18.69], [-6.68, 7.71, 6.76], [-8.33, 11.57, 7.96], [-8.34, 8.24, 8.61], [-6.67, 10.11, 9.11], [-6.67, 6.92, 9.99], [-8.33, 10.54, 11.02], [-8.33, 7.35, 11.84], [-6.67, 9.17, 12.36], [-6.67, 5.97, 13.16], [-8.33, 9.6, 14.24], [-8.33, 6.4, 15.04], [-6.67, 8.24, 15.57], [-8.33, 10.96, 16.4], [-8.34, 8.65, 17.42], [-6.69, 11.42, 18.24], [-6.63, 7.29, 18.62], [-1.68, 1.77, 6.76], [-3.33, 5.63, 7.96], [-3.33, 2.3, 8.61], [-1.67, 4.17, 9.11], [-1.67, 0.98, 9.99], [-3.33, 4.6, 11.02], [-3.33, 1.41, 11.84], [-1.67, 3.23, 12.36], [-1.67, 0.03, 13.16], [-3.34, 3.66, 14.22], [-3.33, 0.45, 15.02], [-1.67, 2.28, 15.5], [-3.37, 5.02, 16.35], [-3.34, 2.71, 17.35], [-1.65, 5.43, 18.07], [-1.73, 1.28, 18.51], [-3.35, 7.71, 6.76], [-5.0, 11.57, 7.96], [-5.0, 8.24, 8.61], [-3.33, 10.11, 9.11], [-3.34, 6.92, 9.99], [-5.0, 10.54, 11.02], [-5.0, 7.35, 11.84], [-3.33, 9.17, 12.36], [-3.33, 5.97, 13.16], [-5.01, 9.6, 14.23], [-5.0, 6.41, 15.02], [-3.34, 8.23, 15.53], [-5.02, 10.97, 16.38], [-4.97, 8.67, 17.4], [-3.28, 11.43, 18.1], [-3.31, 7.23, 18.59], [-11.68, 1.77, 6.76], [0.0, 5.63, 7.96], [-0.0, 2.3, 8.61], [-11.67, 4.17, 9.11], [-11.67, 0.98, 9.99], [0.0, 4.6, 11.02], [0.0, 1.41, 11.84], [-11.67, 3.23, 12.36], [-11.67, 0.03, 13.16], [0.01, 3.66, 14.21], [0.0, 0.45, 15.03], [-11.67, 2.28, 15.53], [0.03, 5.01, 16.35], [-0.02, 2.69, 17.33], [-11.71, 5.39, 18.23], [-11.68, 1.33, 18.56], [-0.01, 7.71, 6.76], [-1.66, 11.57, 7.96], [-1.67, 8.24, 8.61], [0.0, 10.11, 9.11], [-0.0, 6.92, 9.99], [-1.67, 10.54, 11.02], [-1.67, 7.35, 11.84], [0.0, 9.17, 12.36], [0.0, 5.97, 13.16], [-1.67, 9.6, 14.21], [-1.67, 6.39, 15.02], [0.0, 8.21, 15.5], [-1.64, 10.94, 16.34], [-1.65, 8.63, 17.34], [-0.02, 11.32, 18.17], [-0.02, 7.23, 18.61], [-10.01, 7.71, 6.76], [1.67, 11.57, 7.96], [1.67, 8.24, 8.61], [-10.0, 10.11, 9.11], [-10.0, 6.92, 9.99], [1.67, 10.54, 11.02], [1.67, 7.35, 11.84], [-10.0, 9.17, 12.36], [-10.0, 5.97, 13.16], [1.67, 9.6, 14.22], [1.67, 6.39, 15.02], [-10.0, 8.23, 15.55], [1.68, 10.95, 16.39], [1.62, 8.63, 17.35], [-10.0, 11.38, 18.24], [-10.07, 7.17, 18.47], [-6.05, 6.6, 31.64], [-2.51, 5.76, 31.07], [-4.93, 5.09, 29.71], [-1.45, 7.87, 29.51], [-3.87, 7.21, 28.19], [-6.52, 4.66, 27.58], [-2.82, 5.71, 24.82], [-6.47, 6.58, 24.12], [-3.97, 7.2, 22.91], [-1.11, 5.9, 22.72], [-5.02, 5.12, 21.2], [-2.19, 7.75, 21.08], [1.09, 4.91, 31.64], [-8.7, 4.06, 31.07], [-11.12, 3.4, 29.71], [-7.64, 6.18, 29.51], [-10.06, 5.52, 28.19], [0.62, 2.96, 27.58], [-9.02, 3.91, 24.81], [0.82, 4.75, 24.25], [-10.09, 5.29, 22.85], [-7.31, 4.29, 22.76], [-11.17, 3.47, 21.1], [-8.44, 5.87, 20.9], [-5.1, 3.21, 31.64], [-1.55, 2.36, 31.07], [-3.98, 1.7, 29.71], [-0.5, 4.48, 29.51], [-2.91, 3.82, 28.19], [-5.57, 1.26, 27.58], [-1.85, 2.31, 24.58], [-5.37, 3.17, 24.31], [-3.07, 4.0, 22.78], [-0.29, 2.94, 22.52], [-4.04, 1.71, 21.57], [-1.5, 4.28, 20.58], [-11.29, 1.51, 31.64], [-7.75, 0.67, 31.07], [-10.17, 0.0, 29.71], [-6.69, 2.78, 29.51], [-9.11, 2.12, 28.19], [-8.43, 11.44, 27.58], [-8.18, 0.63, 24.73], [-11.7, 1.44, 23.97], [-9.23, 2.17, 22.72], [-6.45, 1.05, 22.74], [-6.86, 11.77, 21.26], [-7.42, 2.56, 20.76], [-0.82, 11.69, 31.64], [2.73, 10.84, 31.07], [0.31, 10.18, 29.71], [-12.88, 1.09, 29.51], [-1.96, 0.43, 28.19], [-1.29, 9.75, 27.58], [2.44, 10.72, 24.74], [-1.1, 11.71, 24.33], [-2.03, 0.22, 22.81], [-9.18, 10.94, 22.67], [0.19, 10.31, 21.05], [-0.34, 0.79, 20.91], [-7.01, 10.0, 31.64], [-3.46, 9.15, 31.07], [-5.88, 8.48, 29.71], [-2.4, 11.27, 29.51], [-4.82, 10.6, 28.19], [-7.48, 8.05, 27.58], [-3.77, 9.09, 24.84], [-7.3, 9.86, 24.28], [-4.9, 10.56, 22.89], [-2.17, 9.82, 22.79], [-5.93, 8.48, 21.38], [-3.34, 11.04, 20.8], [0.14, 8.3, 31.64], [-9.65, 7.45, 31.07], [1.26, 6.79, 29.71], [-8.6, 9.57, 29.51], [2.33, 8.91, 28.19], [-0.33, 6.35, 27.58], [-10.06, 7.41, 24.54], [-0.21, 8.24, 24.06], [2.14, 9.08, 22.61], [-8.41, 8.02, 22.54], [1.26, 6.69, 21.41], [-9.5, 9.36, 20.41]], "relaxed_positions_A": [[-8.35, 1.77, 6.76], [-10.0, 5.63, 7.96], [-10.0, 2.3, 8.61], [-8.33, 4.17, 9.11], [-8.34, 0.98, 9.99], [-10.0, 4.6, 11.02], [-10.0, 1.41, 11.84], [-8.34, 3.23, 12.36], [-8.34, 0.03, 13.16], [-10.0, 3.68, 14.24], [-10.0, 0.46, 15.04], [-8.33, 2.3, 15.55], [-10.01, 5.03, 16.42], [-10.02, 2.7, 17.38], [-8.32, 5.54, 18.2], [-8.36, 1.26, 18.48], [-5.01, 1.77, 6.76], [-6.67, 5.63, 7.96], [-6.67, 2.3, 8.61], [-5.0, 4.17, 9.11], [-5.0, 0.98, 9.99], [-6.67, 4.6, 11.02], [-6.67, 1.41, 11.84], [-5.0, 3.23, 12.36], [-5.0, 0.03, 13.16], [-6.67, 3.68, 14.24], [-6.67, 0.46, 15.03], [-5.01, 2.29, 15.55], [-6.65, 5.03, 16.42], [-6.63, 2.71, 17.45], [-5.01, 5.47, 18.28], [-4.94, 1.29, 18.66], [-6.68, 7.71, 6.76], [-8.33, 11.57, 7.96], [-8.34, 8.24, 8.61], [-6.67, 10.11, 9.11], [-6.67, 6.92, 9.99], [-8.33, 10.54, 11.02], [-8.33, 7.35, 11.84], [-6.67, 9.17, 12.36], [-6.67, 5.97, 13.16], [-8.33, 9.62, 14.24], [-8.33, 6.39, 15.04], [-6.67, 8.23, 15.55], [-8.33, 10.96, 16.43], [-8.33, 8.63, 17.39], [-6.7, 11.44, 18.27], [-6.63, 7.3, 18.6], [-1.68, 1.77, 6.76], [-3.33, 5.63, 7.96], [-3.33, 2.3, 8.61], [-1.67, 4.17, 9.11], [-1.67, 0.98, 9.99], [-3.33, 4.6, 11.02], [-3.33, 1.41, 11.84], [-1.67, 3.23, 12.36], [-1.67, 0.03, 13.16], [-3.35, 3.68, 14.23], [-3.33, 0.46, 15.02], [-1.67, 2.29, 15.5], [-3.36, 5.02, 16.4], [-3.32, 2.69, 17.36], [-1.63, 5.42, 18.13], [-1.72, 1.27, 18.49], [-3.35, 7.71, 6.76], [-5.0, 11.57, 7.96], [-5.0, 8.24, 8.61], [-3.33, 10.11, 9.11], [-3.34, 6.92, 9.99], [-5.0, 10.54, 11.02], [-5.0, 7.35, 11.84], [-3.33, 9.17, 12.36], [-3.33, 5.97, 13.16], [-5.01, 9.62, 14.23], [-5.01, 6.4, 15.03], [-3.34, 8.23, 15.52], [-5.03, 10.96, 16.41], [-4.98, 8.66, 17.41], [-3.31, 11.41, 18.16], [-3.31, 7.22, 18.6], [-11.68, 1.77, 6.76], [0.0, 5.63, 7.96], [0.0, 2.3, 8.61], [-11.67, 4.17, 9.11], [-11.67, 0.98, 9.99], [0.0, 4.6, 11.02], [0.0, 1.41, 11.84], [-11.67, 3.23, 12.36], [-11.67, 0.03, 13.16], [0.0, 3.67, 14.22], [0.0, 0.45, 15.03], [-11.66, 2.29, 15.52], [0.04, 5.01, 16.38], [-0.02, 2.69, 17.34], [-11.69, 5.47, 18.27], [-11.7, 1.36, 18.56], [-0.01, 7.71, 6.76], [-1.66, 11.57, 7.96], [-1.67, 8.24, 8.61], [0.0, 10.11, 9.11], [-0.0, 6.92, 9.99], [-1.67, 10.54, 11.02], [-1.67, 7.35, 11.84], [0.0, 9.17, 12.36], [0.0, 5.97, 13.16], [-1.67, 9.61, 14.22], [-1.67, 6.39, 15.03], [0.0, 8.22, 15.5], [-1.64, 10.96, 16.38], [-1.66, 8.63, 17.34], [0.01, 11.31, 18.23], [-0.03, 7.27, 18.56], [-10.01, 7.71, 6.76], [1.67, 11.57, 7.96], [1.67, 8.24, 8.61], [-10.0, 10.11, 9.11], [-10.0, 6.92, 9.99], [1.67, 10.54, 11.02], [1.67, 7.35, 11.84], [-10.0, 9.17, 12.36], [-10.0, 5.97, 13.16], [1.67, 9.61, 14.23], [1.68, 6.39, 15.03], [-9.99, 8.23, 15.52], [1.68, 10.95, 16.41], [1.65, 8.64, 17.34], [-10.0, 11.37, 18.27], [-10.05, 7.25, 18.51], [-5.98, 6.62, 31.87], [-2.43, 5.77, 31.3], [-4.85, 5.11, 29.94], [-1.37, 7.89, 29.74], [-3.79, 7.23, 28.42], [-6.45, 4.67, 27.81], [-2.85, 5.64, 24.87], [-6.51, 6.52, 24.25], [-4.0, 7.23, 23.04], [-1.15, 5.86, 22.76], [-5.02, 5.06, 21.34], [-2.29, 7.7, 21.13], [1.17, 4.92, 31.87], [-8.62, 4.07, 31.3], [-11.04, 3.41, 29.94], [-7.56, 6.19, 29.74], [-9.98, 5.53, 28.42], [0.7, 2.98, 27.81], [-9.06, 3.85, 24.93], [0.79, 4.78, 24.36], [-10.08, 5.4, 23.03], [-7.35, 4.22, 22.86], [-11.16, 3.45, 21.34], [-8.45, 5.86, 21.04], [-5.02, 3.22, 31.87], [-1.48, 2.38, 31.3], [-3.9, 1.71, 29.94], [-0.42, 4.49, 29.74], [-2.83, 3.83, 28.42], [-5.49, 1.28, 27.81], [-1.83, 2.32, 24.82], [-5.37, 3.12, 24.38], [-3.0, 3.8, 22.88], [-0.29, 2.89, 22.66], [-4.15, 1.67, 21.53], [-1.47, 4.22, 20.66], [-11.22, 1.53, 31.87], [-7.67, 0.68, 31.3], [-10.09, 0.02, 29.94], [-6.61, 2.8, 29.74], [-9.03, 2.14, 28.42], [-8.35, 11.46, 27.81], [-8.17, 0.57, 24.9], [-11.71, 1.39, 24.16], [-9.23, 2.04, 22.88], [-6.5, 1.05, 22.81], [-6.91, 11.72, 21.37], [-7.52, 2.54, 20.85], [-0.74, 11.71, 31.87], [2.81, 10.86, 31.3], [0.39, 10.2, 29.94], [-12.8, 1.1, 29.74], [-1.88, 0.44, 28.42], [-1.21, 9.76, 27.81], [2.31, 10.7, 24.79], [-1.12, 11.68, 24.36], [-2.07, 0.45, 22.93], [-9.25, 10.94, 22.78], [0.17, 10.28, 21.22], [-0.32, 0.77, 21.0], [-6.93, 10.01, 31.87], [-3.38, 9.16, 31.3], [-5.8, 8.5, 29.94], [-2.32, 11.28, 29.74], [-4.74, 10.62, 28.42], [-7.4, 8.07, 27.81], [-3.78, 9.08, 24.97], [-7.35, 9.88, 24.4], [-4.93, 10.56, 23.01], [-2.24, 9.74, 22.84], [-5.99, 8.46, 21.53], [-3.39, 11.02, 20.88], [0.22, 8.31, 31.87], [-9.57, 7.47, 31.3], [1.34, 6.8, 29.94], [-8.52, 9.58, 29.74], [2.41, 8.92, 28.42], [-0.25, 6.37, 27.81], [-10.07, 7.42, 24.79], [-0.25, 8.2, 24.12], [2.17, 8.9, 22.75], [-8.45, 7.99, 22.7], [1.23, 6.58, 21.39], [-9.56, 9.38, 20.58]], "largest_force_eV_per_A": 0.061}, "notes_on_the_results": {"warnings": ["MoTe₂ has few states at its Fermi level, which its faces, strain or doping can therefore move, and it's calculated without spin–orbit coupling."]}, "run_times": ["structure search with the learned potential PET-MAD and D3 (212 atoms): 386 s on 16 vCPUs (AMD EPYC).", "r²SCAN+rVV10 relaxation of a slab in our DFT code, 7 runs (84 to 212 atoms): 51 to 1,461 s each on 16 vCPUs (AMD EPYC).", "r²SCAN+rVV10 single point of a slab in our DFT code, 3 runs (212 atoms): 364 to 898 s each on 60 vCPUs (AMD EPYC, Intel Xeon).", "r²SCAN+rVV10 single point of a slab in our DFT code, 4 runs (84 to 128 atoms): 64 to 201 s each on 16 vCPUs (AMD EPYC, Intel Xeon)."]}